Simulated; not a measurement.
{"formula": "Sr3Zn2Bi4", "space_group": "C2/m", "property": "electric field gradients and quadrupole couplings", "method": {"name": "r²SCAN+rVV10", "program": "dft", "known_error": "In our tests on 74 crystals, 83 quadrupole couplings of various elements lay typically 10% from the measured ones, and within 25% four times in five, though small ones can be far off."}, "notes": ["The gradients are for atoms at rest. Vzz is the tensor's principal value of largest size. A coupling is the size of eQVzz/h, for the isotope's tabulated quadrupole moment Q (Stone, IAEA, INDC(NDS)-0833, 2021, and for Bi arXiv:2503.19488). A site's number counts its element's sites in the structure's order. The gradients are calculated with harder PAW data than usual, which can change the gradients at elements other than Bi by about a tenth.", "Spin–orbit coupling is left out, which can move the gradients at and beside Bi. In our tests it moved some heavy elements' by next to nothing, and Bi's in Bi₂Se₃ by over half."], "caution": "Some of these results are doubtful; see the notes after them.", "values": {"sites": {"Sr1": {"Vzz_1e21_V_per_m2": 2.78, "asymmetry": 0.46, "isotope": "87Sr", "quadrupole_coupling_size_MHz": 20.5, "highest_NQR_line_MHz": 3.35}, "Sr2": {"Vzz_1e21_V_per_m2": 1.79, "asymmetry": 0.1, "isotope": "87Sr", "quadrupole_coupling_size_MHz": 13.2, "highest_NQR_line_MHz": 2.19}, "Zn": {"Vzz_1e21_V_per_m2": 1.16, "asymmetry": 0.33, "isotope": "67Zn", "quadrupole_coupling_size_MHz": 3.43, "highest_NQR_line_MHz": 1.01}, "Bi1": {"Vzz_1e21_V_per_m2": -23.6, "asymmetry": 0.52, "Vzz_axis": "at 74° to its shortest bond (to Zn)", "isotope": "209Bi", "quadrupole_coupling_size_MHz": 241, "highest_NQR_line_MHz": 39.3}, "Bi2": {"Vzz_1e21_V_per_m2": 77.9, "asymmetry": 0.72, "Vzz_axis": "along c (towards a neighbouring Bi)", "isotope": "209Bi", "quadrupole_coupling_size_MHz": 795, "highest_NQR_line_MHz": 127}}}, "structure": {"cell": {"a": 17.173, "b": 4.723, "c": 7.499, "beta": 112.47}, "sites": [["Sr", "2a", 0, 0, 0], ["Sr", "4i", 0.1398, 0, 0.6088], ["Zn", "4i", 0.3339, 0, 0.031], ["Bi", "4i", 0.208, 0, 0.1988], ["Bi", "4i", 0.4969, 0, 0.6976]], "relaxed_in": "r²SCAN+rVV10", "starting_structure": "a calculated one from the Alexandria database"}, "ground_state": {"method": "r²SCAN+rVV10", "program": "dft", "energy_above_hull_meV_per_atom": 25, "magnetic_order": "none"}, "notes_on_the_results": {"notes": ["By Löwdin's projections, Bi1's p orbital along the axis of Vzz holds 1.40 electrons, and the two across it 1.36 each on average; Bi2's p orbital along the axis of Vzz holds 0.97 electrons, and the two across it 1.38 each on average. These counts move charge from anions to cations, so they compare only between sites with like neighbours, and to about 0.03 electron. In our tests such counts followed large changes of a gradient, but not always those of about 10%.", "At Sr1, Sr2 and Zn, a coarser mesh of k-points may change the gradient by up to a quarter, or by 0.04 × 10²¹ V/m² where it is small."]}, "run_times": {"this_property": ["r²SCAN+rVV10 single point with electric field gradients, 2 runs (9 atoms, 800 eV cutoff): 39 s (784 k-points) and 1.7 min (1,536 k-points) on 16 vCPUs (AMD EPYC).", "r²SCAN+rVV10 single point (9 atoms, 392 k-points): 25 s on 16 vCPUs (AMD EPYC).", "Together these used 44 vCPU-minutes."]}}